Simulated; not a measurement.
{"formula": "TiCoNiGa", "space_group": "F-43m", "property": "orbital make-up of the electronic states", "method": {"name": "r²SCAN, with Löwdin's projections of the states", "program": "our DFT code", "known_error": "In our tests on 61 crystals, our DFT code and VASP agreed within 0.05 eV on a centre and 1 point on a share nine times in ten, but another choice of orbitals often changes a share by 10 to 60% of itself, and typically moves a centre by 0.1 eV, or by 0.3 for an early metal's d and 0.7 for a metal's p."}, "notes": ["Our DFT code projects the states on free atoms' orbitals, made orthogonal by Löwdin's method, and our own script averages over energy, so counts and shares are approximate.", "A shell's centre is the mean energy of the middle 80% of its filled states, over all its element's atoms, and its marks are the means around their 10% and 90% points. Its count includes its share of the bonds, so a formally empty shell has one too.", "Energies are from the Fermi level, and states are counted down to −12 eV, or −17 for Ti 3d, Ga 4s and Ga 4p. A shell may have gaps between its marks, so its centre is a mean and needn't be a level. Weight in a distant band can pull a mark far out, and the centre too.", "Densities of states are of both spins, and are converged to about 5%, except beside narrow peaks and in dips. Those at the Fermi level are averaged over about 0.1 eV, so beside a steep edge they take in its tail.", "The rest of the states lies in shells that aren't named, such as most elements' outer s, or in no orbital, as between the atoms. Most metals' empty p shells aren't projected on, so their neighbours' counts and shares take in part of that weight.", "The remaining notes are on the crystal's structure and ground state.", "r²SCAN can give a metal moments that are too large, or that the real one lacks, and can choose the wrong order."], "structure": {"cell": {"a": 5.845}, "sites": [["Ti", "4a", 0, 0, 0], ["Co", "4c", 0.25, 0.25, 0.25], ["Ni", "4d", 0.75, 0.75, 0.75], ["Ga", "4b", 0.5, 0.5, 0.5]], "relaxed_in": "r²SCAN", "starting_structure": "a calculated one from the Open Quantum Materials Database"}, "values": {"filled_shells": {"Ti 3d": {"electrons_per_atom": 3.0, "centre_eV": -2.49, "lower_mark_eV": -5.3, "upper_mark_eV": -0.6}, "Co 3d": {"electrons_per_atom": 7.8, "centre_eV": -2.49, "lower_mark_eV": -4.2, "upper_mark_eV": -1.2}, "Ni 3d": {"electrons_per_atom": 8.8, "centre_eV": -2.77, "lower_mark_eV": -4.1, "upper_mark_eV": -1.6}, "Ga 4s": {"electrons_per_atom": 1.2, "centre_eV": -7.85, "lower_mark_eV": -9.4, "upper_mark_eV": -3.7}, "Ga 4p": {"electrons_per_atom": 2.9, "centre_eV": -3.72, "lower_mark_eV": -6.1, "upper_mark_eV": -1.1}}, "states_at_the_fermi_level_per_eV_per_atom": 0.21, "mean_states_per_eV_per_atom_in_ranges_from_the_fermi_level": {"−1.5 to 0 eV": 0.66, "−0.3 to 0 eV": 0.27, "0 to 0.3 eV": 0.25, "0 to 1.5 eV": 0.66}, "shares_at_the_fermi_level_percent": {"Ti 3d": 52, "Ni 3d": 15, "Co 3d": 13, "Ga 4p": 12, "Ga 4s": 1, "the rest": 8}, "states_at_the_fermi_level_per_eV_per_atom_of_its_element": {"Ti 3d": 0.43, "Co 3d": 0.1, "Ni 3d": 0.13, "Ga 4s": 0.005, "Ga 4p": 0.1}}, "ground_state": {"method": "r²SCAN", "program": "our DFT code", "energy_above_hull_meV_per_atom": 0, "magnetic_order": "ferromagnetic"}, "notes_on_the_results": {"notes": ["Within 1.5 eV of the Fermi level the density of states, per eV and atom and averaged over about 0.1 eV, is highest (1.70) at −1.30 eV. It stays above half of that from −1.73 to −1.07 eV, which reaches beyond those 1.5 eV. Within 1.5 eV of the Fermi level it is lowest (0.20) at +0.05 eV."]}, "run_times": {"this_property": ["Our DFT code, r²SCAN single point with density of states (4 atoms, 11×11×11 k-mesh, 19×19×19 k-mesh for the density of states, spin-polarised): 56 s on 4 vCPUs (AMD EPYC)."]}}